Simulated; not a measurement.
{"formula": "CaScMg2Au4", "space_group": "R-3m", "property": "electric field gradients and quadrupole couplings", "method": {"name": "r²SCAN", "program": "dft", "known_error": "These runs use's own PAW data, which differ from the ground state's."}, "notes": ["The gradients are for atoms at rest. Vzz is the tensor's principal value of largest size. A coupling is the size of eQVzz/h, for the isotope's tabulated quadrupole moment Q (Stone, IAEA, INDC(NDS)-0833, 2021). A site's number counts its element's sites in the structure's order.", "Spin–orbit coupling is left out, which can move the gradients at and beside Au. In our tests it moved some heavy elements' by next to nothing, and Bi's in Bi₂Se₃ by over half."], "caution": "Some of these results are doubtful; see the notes after them.", "structure": {"cell": {"a": 4.759, "c": 23.94}, "sites": [["Ca", "3a", 0, 0, 0], ["Sc", "3b", 0, 0, 0.5], ["Mg", "6c", 0, 0, 0.2483], ["Au", "6c", 0, 0, 0.1299], ["Au", "6c", 0, 0, 0.3841]], "relaxed_in": "r²SCAN", "starting_structure": "a calculated one from the Alexandria database"}, "values": {"sites": {"Ca": {"Vzz_1e21_V_per_m2": 0.0}, "Sc": {"Vzz_1e21_V_per_m2": -0.24, "asymmetry": 0.0, "isotope": "45Sc", "quadrupole_coupling_size_MHz": 1.3, "highest_NQR_line_MHz": 0.279}, "Mg": {"Vzz_1e21_V_per_m2": 0.34, "asymmetry": 0.0, "isotope": "25Mg", "quadrupole_coupling_size_MHz": 1.66, "highest_NQR_line_MHz": 0.497}, "Au1": {"Vzz_1e21_V_per_m2": 3.53, "asymmetry": 0.0, "Vzz_axis": "along c (along its bonds to Ca and Mg)", "isotope": "197Au", "quadrupole_coupling_size_MHz": 46.7, "highest_NQR_line_MHz": 23.3}, "Au2": {"Vzz_1e21_V_per_m2": 2.53, "asymmetry": 0.0, "Vzz_axis": "along c (towards a neighbouring Sc)", "isotope": "197Au", "quadrupole_coupling_size_MHz": 33.5, "highest_NQR_line_MHz": 16.8}}}, "ground_state": {"method": "r²SCAN", "program": "dft", "energy_above_hull_meV_per_atom": 27, "magnetic_order": "none"}, "notes_on_the_results": {"notes": ["At Au2, a coarser mesh of k-points changes the gradient by 6%.", "By Löwdin's projections in the DFT code, Au1's d orbitals hold 9.72 electrons, and dxy + dx²−y² − (dxz + dyz)/2 − dz² is −0.02, with z along the axis of Vzz; Au2's d orbitals hold 9.73 electrons, and dxy + dx²−y² − (dxz + dyz)/2 − dz² is +0.02, with z along the axis of Vzz. These counts move charge from anions to cations, so they compare only between sites with like neighbours, and to about 0.03 electron. A positive imbalance makes Vzz more positive, but uneven p orbitals, which aren't counted, often outweigh it.", "At Ca, Vzz is under 0.005 in size, and is counted as zero.", "The gradient at Au1 and Au2 is less sure than the known error says. Those of linear gold(I) were 11 to 38% too small, and those of square-planar gold(III) up to 1.9 mm/s off, most of all where the measured one is near zero.", "At Sc and Mg, a coarser mesh of k-points may change the gradient by up to a quarter, or by 0.04 × 10²¹ V/m² where it is small."]}, "run_times": {"this_property": ["r²SCAN single point with electric field gradients (8 atoms, 2,916 k-points): 88 s on 4 vCPUs (Intel Xeon).", "r²SCAN single point with electric field gradients on a coarser k-mesh as a check (8 atoms, 1,323 k-points): 1.7 min on 4 vCPUs (Intel Xeon).", "r²SCAN single point (8 atoms, 784 k-points): 40 s on 4 vCPUs (Intel Xeon).", "Together these used 15 vCPU-minutes."]}}